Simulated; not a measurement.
{"fragment": "HCOOH", "formula": "CH2O2", "covered_by": "Br*, 7 in the cell, or 6.3 a nm²", "face": "Mo(321)", "about": "Part of a network of reactions for the thermal atomic layer deposition of Mo on itself. The slab was cut from the crystal at rev-vdW-DF2's lattice (a = 3.149 Å), and is 8.2 Å thick, with its lowest 45% of atoms held. It has narrow (110) terraces, between close-packed steps. In rev-vdW-DF2's tests of this slab with Cl, CO and an adatom, a finer k-mesh than the energies' moved an energy of adsorption by up to 0.02 eV (0.9%), a wider cell (where the site was the same) by 0.010 eV (0.5%), and more held layers by 0.007 eV (0.4%), where the percentages are of those energies' mean size.", "method": "Plane-wave PAW DFT in our DFT code. rev-vdW-DF2 made the structures and vibrations, from starts that learned potentials proposed, and r²SCAN+rVV10, optB88-vdW and RPBE are single points on those structures. optB88-vdW is close kin to rev-vdW-DF2, so their agreement shows little. RPBE has no dispersion, so it binds large fragments too weakly, to the slab and to each other. A star marks what is adsorbed. Energies are electronic, with no zero-point energy unless they say so. PET-MAD ran with D3 dispersion. The slab is Mo66, with its lowest 30 atoms held, in a cell of 1.11 nm² by 25 Å, with a dipole correction. Its k-mesh is 2×2 shifted for structures and 3×3 for energies, which are extrapolated from a Gaussian smearing of 0.2 eV. Each energy had a search for lower electronic states. rev-vdW-DF2's also tested for a magnet, and the other methods have spin only where it found one. In a bond or a structure the slab's atoms are marked (s) and the layer's (l), and z is from the slab's highest atom under the layer alone. Atoms count as bonded within 1.22 times the sum of their covalent radii plus 0.1 Å, and hollows of different stacking aren't told apart. Wavenumbers are with the slab held still, so by the reduced mass the stretch of a bond to one of its atoms is too low, by up to about half where that atom is much the lighter. The layer is held still too, so the stretch of a heavy atom's bond to one of its light atoms can be several times too low. The layer's copies are spectators, and whatever the equation names is added to them. Every structure has that same count, which stay whole on the slab but are arranged anew, and its energy is taken against the layer alone, as its own search arranged it, which needn't be the lowest way. What is added can squeeze the spectators into the rest of a small cell, which can cost more than on a wide face at this coverage. Only a metal atom that is added, bare or in a complex, may bond to spectators, and not if one of its ligands is their like. Any other bond to one counts as another species, and so as another step. Whether such a layer would form, or last at a process's temperature, isn't tested here.", "the_layer_alone_in_rev-vdW-DF2": {"copies_by_their_bonds": {"Br to 3 Mo": 4, "Br to 2 Mo": 3}}, "known_errors": ["Against 9 binding energies of H, O and small molecules on Ru, Rh and Ir, derived from measurements, the mean absolute error was 0.33 eV (29% of the mean size) in rev-vdW-DF2, 0.49 (43%) in r²SCAN+rVV10, 0.33 (29%) in optB88-vdW and 0.29 (25%) in RPBE. In rev-vdW-DF2, all of them were too strong. RPBE's error is mostly that of NH₃ and two alkanes, which it binds too weakly or not at all. In rev-vdW-DF2, 7 differences between them of over 0.2 eV (0.61 on average) were 25% off, and 100% had the right sign. So rev-vdW-DF2 missed our pass mark (0.2 eV and 25%, with differences under 50% off and 85% right in sign). Trends between faces are barely tested. No measured case had a halogen, a precursor or a large ligand, or was on Mo or a compound.", "That check is of clean faces. Among spectators only two values were checked, water's binding among O on Ru and CO's barrier to burning among O on Rh (with 0.44 of a layer, against the measured 0.5), and the mean absolute error was 0.18 eV (20% of the mean size) in rev-vdW-DF2, 0.33 (37%) in r²SCAN+rVV10, 0.18 (21%) in optB88-vdW and 0.27 (30%) in RPBE. These are too few for a pass.", "A lower arrangement may exist. A fragment that is no step's reactant has seldom had such a start.", "Of 161 random states and tops on covered faces, a search twice as long from another seed found one lower by over 0.1 eV for 29 (18%), by 1.12 eV at most, and only a higher one for 25. It found one for 1 of the 2 that had none.", "In 14 random cases with no spin in the narrower cells, VASP's r²SCAN+rVV10 gave the saddles' heights over their two ends within 0.008 eV of this program's on average (1.0% of their mean size), and 0.04 eV at worst."], "search": "The learned potential PET-MAD relaxed 68 starts, and then 32 changes to the lowest. Another learned potential relaxed the lowest again. DFT relaxed 5 of the proposed structures.", "reaction": "HCOOH(g) → HCOOH*", "its_energy_eV": {"covered": {"rev-vdW-DF2": -0.91, "r²SCAN+rVV10": -1.21, "optB88-vdW": -0.87, "RPBE": 0.42, "range": "1.63 eV, 191% of their mean size (0.34 eV without RPBE)", "signs": "differ, but only by RPBE's"}, "clean": {"rev-vdW-DF2": -1.76, "r²SCAN+rVV10": -2.05, "optB88-vdW": -1.76, "RPBE": -1.07}}, "rise_from_the_clean_face_eV": {"rev-vdW-DF2": 0.86, "r²SCAN+rVV10": 0.84, "optB88-vdW": 0.89, "RPBE": 1.49, "range": "0.65 eV, 64% of their mean size (0.05 eV without RPBE)", "signs": "agree"}, "in_rev-vdW-DF2": {"bonded": "O to 3 Mo; C to 2 Mo; O to 1 Mo", "bonded_on_the_clean_face": "O to 1 Mo (×2); C to 2 Mo", "bonds_to_the_slab_Å": {"O1–Mo(s)": [2.14, 2.19, 2.25], "C2–Mo(s)": [2.34, 2.58], "O4–Mo(s)": [2.24]}, "own_bonds_Å": {"O1–C2": 1.44, "C2–H3": 1.11, "C2–O4": 1.44, "O4–H5": 1.0}, "bader_charge_e": -1.01, "bader_charges_e": {"O1": -1.11, "C2": 0.56, "H3": 0.07, "O4": -1.1, "H5": 0.57}, "work_function_eV": {"the_layer_alone": 4.72, "with_it": 4.67}, "wavenumbers_cm-1": "145 232 274 320 324 342 579 603 745 886 1095 1214 1218 2861 3199", "to_the_nearest_spectators_Å": ["H5–Br(l) 2.33", "O1–Br(l) 3.44", "H3–Br(l) 3.46"], "structure_Å": "O1 0.00 0.00 0.56; C2 0.83 1.15 0.78; H3 0.36 1.75 1.59; O4 2.13 0.70 1.21; H5 2.07 -0.22 1.60; Mo(s) 0.09 0.44 -1.58; Mo(s) -2.03 -0.25 -0.05; Mo(s) 0.26 -2.14 -0.08; Mo(s) 1.05 2.82 -0.85; Mo(s) 3.08 1.02 -0.78; Br(l) 1.68 -2.45 2.18; Br(l) -2.94 0.50 2.28; Br(l) -0.28 5.15 1.68"}, "run_times": ["a search for a fragment's layers with the learned potential PET-MAD (80 atoms): 1,200 s on 16 vCPUs (AMD EPYC).", "anneals by molecular dynamics, and relaxations with a learned potential, and not DFT (73 atoms): 96 s on one shared H100.", "relaxations with a learned potential, and not DFT, 2 runs (73 to 78 atoms): 1 s each on one shared H100.", "rev-vdW-DF2 relaxation of a slab in our DFT code, 9 runs (73 to 78 atoms): 66 to 212 s each on 16 vCPUs (AMD EPYC, Intel Xeon).", "rev-vdW-DF2 single point on a slab in our DFT code, with a search for lower electronic states, 4 runs (73 to 78 atoms): 28 to 727 s each on 16 vCPUs (AMD EPYC, Intel Xeon).", "a search for a fragment's poses with the learned potential PET-MAD (71 atoms): 361 s on 16 vCPUs (Intel Xeon).", "a search for a fragment's poses among spectators with the learned potential PET-MAD (78 atoms): 412 s on 16 vCPUs (AMD EPYC).", "r²SCAN+rVV10 single point on a slab in our DFT code, with a search for lower electronic states, 2 runs (73 to 78 atoms): 178 to 497 s each on 16 vCPUs (AMD EPYC, Intel Xeon).", "optB88-vdW single point on a slab in our DFT code, with a search for lower electronic states, 2 runs (73 to 78 atoms): 56 to 58 s each on 16 vCPUs (AMD EPYC).", "RPBE single point on a slab in our DFT code, with a search for lower electronic states, 2 runs (73 to 78 atoms): 48 to 52 s each on 16 vCPUs (AMD EPYC).", "rev-vdW-DF2 force constants of an adsorbate by finite differences in our DFT code (78 atoms): 513 s on 16 vCPUs (AMD EPYC)."]}